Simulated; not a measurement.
{"formula": "Pd4AgAl5", "space_group": "P4/mmm", "property": "relaxed structure and formation energy", "method": {"name": "r²SCAN", "program": "dft", "known_error": "On alloys and other crystals with few anions or none in our tests, it missed measured formation enthalpies by 0.05 eV per atom and volumes by 1.5% on average. Its competing phases and elements may have used any of our builds. Put on one zero, their energies agreed within 0.13 meV per atom in nine of ten, but about one magnetic run in fifty ended in another state."}, "notes": ["A learned potential took the relaxation's first steps, and DFT finished it. No distortion of lower symmetry was looked for, except any that an order of spins or orbitals brings, so the crystal may be unstable against one.", "The hull is built from a list of measured and predicted phases of these elements, in the same method. Most of those were relaxed by a learned potential and then loosely by DFT, which in a few left the potential's cell as it was.", "In our tests the cohesive energies of 22 transition metals missed by 0.4 eV per atom on average, and a compound carries its elements' errors in proportion.", "The states at the Fermi level are averaged over about 0.1 eV.", "A label such as Pd1 counts that element's sites, in the structure's order.", "The formation energy is relative to fcc Pd (ferromagnetic in r²SCAN, unlike the real metal; the moments lower that metal by about 10 meV per Pd atom), fcc Ag and fcc Al.", "Our list of phases has no other structure of this formula, so none was compared."], "values": {"formation_energy_eV_per_atom": -0.721, "energy_above_hull_meV_per_atom": 51, "cohesive_energy_eV_per_atom": 4.44, "band_gap_eV": 0.0, "states_at_fermi_level_per_eV_per_atom": 0.26, "unenhanced_sommerfeld_coefficient_mJ_per_K2_per_mol_of_atoms": 0.62, "density_g_per_cm3": 7.62, "volume_Å3_per_atom": 14.57, "magnetic_order": "none", "dimensions_of_bonding": 3, "is_polar": false, "nearest_neighbours_Å": {"Pd–Al": 2.61, "Ag–Al": 2.77}, "neighbours": {"Pd1": "8 Al (4 at 2.61 and 4 at 2.67 Å), 5 Pd (1 at 3.04 and 4 at 3.07 Å) and 1 Ag at 3.15 Å", "Pd2": "8 Al (4 at 2.64 and 4 at 2.65 Å) and 6 Pd (1 at 3.03, 1 at 3.04 and 4 at 3.07 Å)", "Ag": "8 Al at 2.77 Å, 4 Ag at 3.07 Å and 2 Pd at 3.15 Å", "Al1": "8 Pd at 2.65 Å and 6 Al (2 at 3.01 and 4 at 3.07 Å)", "Al2": "4 Pd at 2.61 Å, 4 Ag at 2.77 Å and 5 Al (1 at 2.99 and 4 at 3.07 Å)", "Al3": "8 Pd (4 at 2.64 and 4 at 2.67 Å) and 6 Al (1 at 2.99, 1 at 3.01 and 4 at 3.07 Å)"}, "lowest_mixture_of_other_formulas": [{"formula": "Pd2Al3", "space_group": "P-3m1", "share_of_atoms": 0.5, "formation_energy_eV_per_atom": -0.804, "structure_is_from": "the Materials Project"}, {"formula": "PdAl", "space_group": "P2_13", "share_of_atoms": 0.4, "formation_energy_eV_per_atom": -0.926, "structure_is_from": "the Materials Project"}, {"formula": "Ag", "share_of_atoms": 0.1}], "energy_above_that_mixture_meV_per_atom": 51}, "structure": {"cell": {"a": 3.074, "c": 15.423}, "sites": [["Pd", "2g", 0, 0, 0.2045], ["Pd", "2g", 0, 0, 0.4018], ["Ag", "1a", 0, 0, 0], ["Al", "1d", 0.5, 0.5, 0.5], ["Al", "2h", 0.5, 0.5, 0.1113], ["Al", "2h", 0.5, 0.5, 0.3049]], "relaxed_in": "r²SCAN", "before_relaxation": {"source": "a calculated one from the Alexandria database", "space_group": "P4/mmm", "cell": {"a": 3.095, "c": 15.619}, "sites": [["Pd", "2g", 0, 0, 0.2057], ["Pd", "2g", 0, 0, 0.4022], ["Ag", "1a", 0, 0, 0], ["Al", "1d", 0.5, 0.5, 0.5], ["Al", "2h", 0.5, 0.5, 0.1131], ["Al", "2h", 0.5, 0.5, 0.3061]]}}, "notes_on_the_results": {"notes": ["No lower state came from starting with parallel spins."]}, "run_times": {"relaxation_and_ground_state": ["The learned potential PET-MAD, first guess at the structure, which DFT may not use (10 atoms): 9 s on 4 vCPUs (Intel Xeon).", "r²SCAN single point, 5 runs (10 atoms): from 8 s (64 k-points, spin-polarised) to 13 s (576 k-points) on 4 vCPUs (AMD EPYC), summing to 50 s.", "r²SCAN relaxation, 2 runs (10 atoms): 9 s (288 k-points, 6 steps) and 11 s (576 k-points, 4 steps) on 16 vCPUs (AMD EPYC).", "r²SCAN single point with band energies (10 atoms, 324 k-points, bands at 162 k-points): 8 s on 16 vCPUs (Intel Xeon).", "Together these used 11 vCPU-minutes."]}}